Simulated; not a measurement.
{"formula": "K2SeBr6", "space_group": "P4/mnc", "property": "relaxed structure and formation energy", "method": {"name": "r²SCAN+rVV10", "program": "dft", "known_error": "On compounds with a large volume per atom in our tests, it missed measured formation enthalpies by 0.06 eV per atom and volumes by 1.7% on average. Its competing phases and elements may have used one too. Put on one zero, their energies agreed within 0.13 meV per atom in nine of ten, but about one magnetic run in fifty ended in another state."}, "notes": ["A learned potential took the relaxation's first steps, and DFT finished it. No distortion of lower symmetry was looked for, except any that an order of spins or orbitals brings, so the crystal may be unstable against one.", "The hull is built from a list of measured and predicted phases of these elements, in the same method. Most of those were relaxed by a learned potential and then loosely by DFT, which in a few left the potential's cell as it was.", "A label such as Br1 counts that element's sites, in the structure's order.", "The formation energy is relative to bcc K, trigonal Se and solid Br₂.", "The gap of a halide in r²SCAN+rVV10 is typically 25 to 35% too narrow, by our tests."], "structure": {"cell": {"a": 7.163, "c": 10.763}, "sites": [["K", "4d", 0, 0.5, 0.25], ["Se", "2a", 0, 0, 0], ["Br", "4e", 0, 0, 0.2403], ["Br", "8h", 0.2053, 0.2957, 0]], "relaxed_in": "r²SCAN+rVV10", "before_relaxation": {"source": "a calculated one from the Materials Cloud three-dimensional crystals database, as copied in the data set Massive Atomic Diversity", "space_group": "P4/mnc", "cell": {"a": 7.158, "c": 10.765}, "sites": [["K", "4d", 0, 0.5, 0.25], ["Se", "2a", 0, 0, 0], ["Br", "4e", 0, 0, 0.2392], ["Br", "8h", 0.2049, 0.2951, 0]]}}, "values": {"formation_energy_eV_per_atom": -1.014, "energy_above_hull_meV_per_atom": 0, "cohesive_energy_eV_per_atom": 2.51, "band_gap_eV": 2.0, "gap_is_direct": false, "least_direct_gap_eV": 2.26, "density_g_per_cm3": 3.83, "volume_Å3_per_atom": 30.68, "magnetic_order": "none", "dimensions_of_bonding": 3, "is_polar": false, "nearest_neighbours_Å": {"Se–Br": 2.58, "K–Br": 3.4}, "neighbours": {"K": "12 Br (4 at 3.40, 4 at 3.58 and 4 at 4.02 Å) [distorted KBr₁₂ cuboctahedron]", "Se": "6 Br (4 at 2.58 and 2 at 2.59 Å) [SeBr₆ octahedron]", "Br1": "1 Se at 2.59 Å and 4 K at 3.58 Å", "Br2": "1 Se at 2.58 Å and 4 K (2 at 3.40 and 2 at 4.02 Å)"}, "shortest_distances_of_other_pairs_Å": {"K–Se": 4.48}, "lowest_mixture_of_other_formulas": [{"formula": "SeBr4", "space_group": "C2/c", "share_of_atoms": 0.556, "formation_energy_eV_per_atom": -0.154, "structure_is_by_analogy": true}, {"formula": "KBr", "space_group": "Fm-3m", "share_of_atoms": 0.444, "formation_energy_eV_per_atom": -1.979, "structure_is_from": "the Materials Project"}], "energy_above_that_mixture_meV_per_atom": -49}, "measured": ["Measured on K2SeBr6 (Fm-3m): volume 30.91 Å³/atom (diffraction)."], "notes_on_the_results": {"notes": ["Another structure of this formula, one built by analogy with a form of K₂TeBr₆, in space group P2_1/c, lies 2 meV per atom below the crystal, which counts as a tie, and has nearly the same volume.", "Another structure of this formula, a measured one (COD 1010627) in space group Fm-3m, lies 6 meV per atom above the crystal.", "No moments survive from a start with parallel spins.", "The band gap is indirect, from A to R. The least direct gap lies at R."]}, "run_times": {"relaxation_and_ground_state": ["r²SCAN+rVV10 single point, 2 runs (18 atoms): 20 s (72 k-points) and 21 s (36 k-points, spin-polarised) on 4 vCPUs (AMD EPYC).", "r²SCAN+rVV10 relaxation (18 atoms, 36 k-points, 5 steps): 8 s on 16 vCPUs (AMD EPYC).", "r²SCAN+rVV10 single point with band energies, 2 runs (18 atoms, 36 k-points): 8 s (bands at 30 k-points) and 9 s (bands at 20 k-points) on 16 vCPUs (AMD EPYC).", "Together these used 9.4 vCPU-minutes."]}}